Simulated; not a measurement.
{"formula": "Hg3PI3", "space_group": "Pm", "property": "electric field gradients and quadrupole couplings", "method": {"name": "r²SCAN+rVV10", "program": "dft", "known_error": "These runs use's own PAW data, which differ from the ground state's."}, "notes": ["The gradients are for atoms at rest. Vzz is the tensor's principal value of largest size. A coupling is the size of eQVzz/h, for the isotope's tabulated quadrupole moment Q (Stone, IAEA, INDC(NDS)-0833, 2021). A site's number counts its element's sites in the structure's order.", "Spin–orbit coupling is left out, which can move the gradients at and beside Hg and I. In our tests it moved some heavy elements' by next to nothing, and Bi's in Bi₂Se₃ by over half.", "The remaining notes are on the crystal's structure and ground state.", "The gap in r²SCAN+rVV10 is typically 20 to 30% too narrow, by our tests.", "With spin–orbit coupling a gap in r²SCAN+rVV10 is usually too narrow, so it needn't be nearer the real one than the gap without."], "caution": "Some of these results are doubtful; see the notes after them.", "structure": {"cell": {"a": 7.391, "b": 4.534, "c": 7.206, "beta": 79.58}, "sites": [["Hg", "1a", 0, 0, 0], ["Hg", "1a", 0.5176, 0, 0.8834], ["Hg", "1b", 0.2249, 0.5, 0.6028], ["P", "1a", 0.2489, 0, 0.7306], ["I", "1a", 0.6607, 0, 0.221], ["I", "1b", 0.1922, 0.5, 0.2073], ["I", "1b", 0.7623, 0.5, 0.6959]], "relaxed_in": "r²SCAN+rVV10", "starting_structure": "a calculated one, made by putting other elements into a structure from the Materials Project or the Crystallography Open Database and relaxing it with the learned potential PET-OMat"}, "values": {"sites": {"Hg1": {"Vzz_1e21_V_per_m2": -48.3, "asymmetry": 0.09, "Vzz_axis": "towards a neighbouring P", "isotope": "201Hg", "quadrupole_coupling_size_MHz": 452, "highest_NQR_line_MHz": 226}, "Hg2": {"Vzz_1e21_V_per_m2": -35.8, "asymmetry": 0.06, "Vzz_axis": "towards a neighbouring P", "isotope": "201Hg", "quadrupole_coupling_size_MHz": 335, "highest_NQR_line_MHz": 168}, "Hg3": {"Vzz_1e21_V_per_m2": -50.6, "asymmetry": 0.92, "Vzz_axis": "along b", "isotope": "201Hg", "quadrupole_coupling_size_MHz": 473, "highest_NQR_line_MHz": 268}, "P": {"Vzz_1e21_V_per_m2": 1.49, "asymmetry": 0.08}, "I1": {"Vzz_1e21_V_per_m2": -57.4, "asymmetry": 0.31, "isotope": "127I", "quadrupole_coupling_size_MHz": 956, "highest_NQR_line_MHz": 281}, "I2": {"Vzz_1e21_V_per_m2": 32.8, "asymmetry": 0.37, "isotope": "127I", "quadrupole_coupling_size_MHz": 545, "highest_NQR_line_MHz": 159}, "I3": {"Vzz_1e21_V_per_m2": -24.9, "asymmetry": 0.09, "isotope": "127I", "quadrupole_coupling_size_MHz": 414, "highest_NQR_line_MHz": 124}}}, "ground_state": {"method": "r²SCAN+rVV10", "program": "dft", "energy_above_hull_meV_per_atom": 47, "magnetic_order": "none"}, "notes_on_the_results": {"notes": ["We haven't compared a gradient at Hg1, Hg2 and Hg3 with measurement, so the known error doesn't cover it.", "Where the asymmetry is near 1, Vzz's sign and axis say little.", "The remaining notes are on the crystal's structure and ground state.", "The crystal's relaxation moved far from the starting structure."]}, "run_times": {"this_property": ["r²SCAN+rVV10 single point with electric field gradients (7 atoms, 150 k-points): 51 s on 4 vCPUs (Intel Xeon)."]}}